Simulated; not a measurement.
{"formula": "RbLu(SO4)2", "space_group": "P2/c", "property": "infrared spectrum", "method": {"name": "r²SCAN, from the harmonic vibrations at Γ and the Born charges", "program": "dft", "known_error": "In our tests of r²SCAN on 200 measured infrared and Raman lines of 41 crystals, half of the frequencies were within 1.6% and nine in ten within 7%, soft ones worst, but no intensity was compared with a measurement."}, "notes": ["By symmetry, the optical modes are 17Ag + 19Bg, seen in Raman spectra alone; and 16Au + 17Bu, seen in infrared spectra alone.", "Only a few kinds of bond are examined in naming a mode's motion, so it may also stretch others.", "The lines are at their harmonic, transverse frequencies. Stability away from Γ wasn't calculated. Intensities are areas, averaged over directions and for a mole of the formula as it's written. A relative one has the largest as 100, and is null where symmetry forbids the line. Brackets give the direction of the field that is absorbed. Only the main shares of the kinetic energy are given.", "The remaining notes are on the crystal's structure and ground state.", "The gap in r²SCAN is typically 20 to 30% too narrow, by our tests."], "values": {"infrared_active_lines": 33, "strongest_line_cm-1": 1112, "its_intensity_km_per_mol": 2244, "total_intensity_km_per_mol": 6899, "highest_polar_longitudinal_frequency_cm-1": 1300, "lines": [{"frequency_cm-1": 52, "symmetry": "Bu (⊥ b)", "relative_intensity": 0, "raman_active": false, "kinetic_energy": "Rb 78%, Lu 16%"}, {"frequency_cm-1": 61, "symmetry": "Bg", "relative_intensity": null, "raman_active": true, "kinetic_energy": "Rb 66%, Lu 20%"}, {"frequency_cm-1": 68, "symmetry": "Ag", "relative_intensity": null, "raman_active": true, "kinetic_energy": "Rb 53%, Lu 24%, O 16%"}, {"frequency_cm-1": 82, "symmetry": "Bg", "relative_intensity": null, "raman_active": true, "kinetic_energy": "Rb 90%"}, {"frequency_cm-1": 82, "symmetry": "Au (∥ b)", "relative_intensity": 0, "raman_active": false, "kinetic_energy": "Rb 80%"}, {"frequency_cm-1": 89, "symmetry": "Ag", "relative_intensity": null, "raman_active": true, "kinetic_energy": "Rb 46%, Lu 34%"}, {"frequency_cm-1": 92, "symmetry": "Bg", "relative_intensity": null, "raman_active": true, "kinetic_energy": "O 37%, Lu 28%, Rb 25%"}, {"frequency_cm-1": 104, "symmetry": "Bu (⊥ b)", "relative_intensity": 3, "raman_active": false, "kinetic_energy": "Rb 79%"}, {"frequency_cm-1": 109, "symmetry": "Bg", "relative_intensity": null, "raman_active": true, "kinetic_energy": "O 76%", "motion": "turns SO₄ groups"}, {"frequency_cm-1": 113, "symmetry": "Au (∥ b)", "relative_intensity": 0, "raman_active": false, "kinetic_energy": "O 91%", "motion": "turns SO₄ groups"}, {"frequency_cm-1": 123, "symmetry": "Bg", "relative_intensity": null, "raman_active": true, "kinetic_energy": "O 75%"}, {"frequency_cm-1": 126, "symmetry": "Bu (⊥ b)", "relative_intensity": 0, "raman_active": false, "kinetic_energy": "O 83%", "motion": "turns SO₄ groups"}, {"frequency_cm-1": 127, "symmetry": "Ag", "relative_intensity": null, "raman_active": true, "kinetic_energy": "O 68%, S 27%", "motion": "shifts SO₄ groups"}, {"frequency_cm-1": 132, "symmetry": "Bu (⊥ b)", "relative_intensity": 6, "raman_active": false, "kinetic_energy": "O 54%, Lu 30%"}, {"frequency_cm-1": 137, "symmetry": "Bg", "relative_intensity": null, "raman_active": true, "kinetic_energy": "Lu 83%"}, {"frequency_cm-1": 139, "symmetry": "Ag", "relative_intensity": null, "raman_active": true, "kinetic_energy": "O 85%", "motion": "turns SO₄ groups"}, {"frequency_cm-1": 142, "symmetry": "Au (∥ b)", "relative_intensity": 0, "raman_active": false, "kinetic_energy": "O 80%, S 18%"}, {"frequency_cm-1": 172, "symmetry": "Ag", "relative_intensity": null, "raman_active": true, "kinetic_energy": "O 86%", "motion": "turns SO₄ groups"}, {"frequency_cm-1": 175, "symmetry": "Bu (⊥ b)", "relative_intensity": 0, "raman_active": false, "kinetic_energy": "O 78%, S 20%", "motion": "shifts SO₄ groups"}, {"frequency_cm-1": 178, "symmetry": "Bg", "relative_intensity": null, "raman_active": true, "kinetic_energy": "O 79%, S 20%", "motion": "shifts SO₄ groups"}, {"frequency_cm-1": 184, "symmetry": "Au (∥ b)", "relative_intensity": 11, "raman_active": false, "kinetic_energy": "O 62%, Lu 26%"}, {"frequency_cm-1": 188, "symmetry": "Bg", "relative_intensity": null, "raman_active": true, "kinetic_energy": "O 71%, S 18%", "motion": "shifts SO₄ groups"}, {"frequency_cm-1": 192, "symmetry": "Bu (⊥ b)", "relative_intensity": 3, "raman_active": false, "kinetic_energy": "O 76%, Lu 19%", "motion": "turns SO₄ groups"}, {"frequency_cm-1": 196, "symmetry": "Ag", "relative_intensity": null, "raman_active": true, "kinetic_energy": "O 60%, Lu 24%, S 16%", "motion": "shifts SO₄ groups"}, {"frequency_cm-1": 199, "symmetry": "Au (∥ b)", "relative_intensity": 5, "raman_active": false, "kinetic_energy": "O 69%, Lu 17%"}, {"frequency_cm-1": 214, "symmetry": "Bu (⊥ b)", "relative_intensity": 4, "raman_active": false, "kinetic_energy": "O 75%, Lu 20%", "motion": "turns SO₄ groups"}, {"frequency_cm-1": 216, "symmetry": "Au (∥ b)", "relative_intensity": 0, "raman_active": false, "kinetic_energy": "O 84%, S 16%"}, {"frequency_cm-1": 217, "symmetry": "Bg", "relative_intensity": null, "raman_active": true, "kinetic_energy": "O 58%, Lu 27%"}, {"frequency_cm-1": 224, "symmetry": "Ag", "relative_intensity": null, "raman_active": true, "kinetic_energy": "O 90%", "motion": "turns SO₄ groups"}, {"frequency_cm-1": 227, "symmetry": "Au (∥ b)", "relative_intensity": 0, "raman_active": false, "kinetic_energy": "O 82%, S 17%", "motion": "turns SO₄ groups"}, {"frequency_cm-1": 235, "symmetry": "Bg", "relative_intensity": null, "raman_active": true, "kinetic_energy": "O 85%", "motion": "turns SO₄ groups"}, {"frequency_cm-1": 237, "symmetry": "Ag", "relative_intensity": null, "raman_active": true, "kinetic_energy": "O 79%, S 20%"}, {"frequency_cm-1": 258, "symmetry": "Bu (⊥ b)", "relative_intensity": 3, "raman_active": false, "kinetic_energy": "O 66%, Lu 24%", "motion": "stretches Lu–O"}, {"frequency_cm-1": 410, "symmetry": "Au (∥ b)", "relative_intensity": 0, "raman_active": false, "kinetic_energy": "O 99%", "motion": "bends SO₄ groups"}, {"frequency_cm-1": 423, "symmetry": "Ag", "relative_intensity": null, "raman_active": true, "kinetic_energy": "O 100%", "motion": "bends SO₄ groups"}, {"frequency_cm-1": 425, "symmetry": "Bg", "relative_intensity": null, "raman_active": true, "kinetic_energy": "O 100%", "motion": "bends SO₄ groups"}, {"frequency_cm-1": 426, "symmetry": "Bu (⊥ b)", "relative_intensity": 0, "raman_active": false, "kinetic_energy": "O 99%", "motion": "bends SO₄ groups"}, {"frequency_cm-1": 483, "symmetry": "Bu (⊥ b)", "relative_intensity": 0, "raman_active": false, "kinetic_energy": "O 99%", "motion": "bends SO₄ groups"}, {"frequency_cm-1": 488, "symmetry": "Bg", "relative_intensity": null, "raman_active": true, "kinetic_energy": "O 99%", "motion": "bends SO₄ groups"}, {"frequency_cm-1": 488, "symmetry": "Au (∥ b)", "relative_intensity": 3, "raman_active": false, "kinetic_energy": "O 98%", "motion": "bends SO₄ groups"}, {"frequency_cm-1": 497, "symmetry": "Ag", "relative_intensity": null, "raman_active": true, "kinetic_energy": "O 99%", "motion": "bends SO₄ groups"}, {"frequency_cm-1": 580, "symmetry": "Bu (⊥ b)", "relative_intensity": 8, "raman_active": false, "kinetic_energy": "O 77%, S 23%", "motion": "bends SO₄ groups"}, {"frequency_cm-1": 586, "symmetry": "Ag", "relative_intensity": null, "raman_active": true, "kinetic_energy": "O 77%, S 23%", "motion": "bends SO₄ groups"}, {"frequency_cm-1": 591, "symmetry": "Bg", "relative_intensity": null, "raman_active": true, "kinetic_energy": "O 77%, S 22%", "motion": "bends SO₄ groups"}, {"frequency_cm-1": 595, "symmetry": "Bu (⊥ b)", "relative_intensity": 3, "raman_active": false, "kinetic_energy": "O 76%, S 24%", "motion": "bends SO₄ groups"}, {"frequency_cm-1": 599, "symmetry": "Au (∥ b)", "relative_intensity": 0, "raman_active": false, "kinetic_energy": "O 83%, S 17%", "motion": "bends SO₄ groups"}, {"frequency_cm-1": 602, "symmetry": "Au (∥ b)", "relative_intensity": 3, "raman_active": false, "kinetic_energy": "O 75%, S 24%", "motion": "bends SO₄ groups"}, {"frequency_cm-1": 609, "symmetry": "Ag", "relative_intensity": null, "raman_active": true, "kinetic_energy": "O 77%, S 22%", "motion": "bends SO₄ groups"}, {"frequency_cm-1": 609, "symmetry": "Bg", "relative_intensity": null, "raman_active": true, "kinetic_energy": "O 79%, S 20%", "motion": "bends SO₄ groups"}, {"frequency_cm-1": 656, "symmetry": "Bg", "relative_intensity": null, "raman_active": true, "kinetic_energy": "O 72%, S 28%", "motion": "bends SO₄ groups"}, {"frequency_cm-1": 660, "symmetry": "Bu (⊥ b)", "relative_intensity": 7, "raman_active": false, "kinetic_energy": "O 74%, S 26%", "motion": "bends SO₄ groups"}, {"frequency_cm-1": 673, "symmetry": "Au (∥ b)", "relative_intensity": 7, "raman_active": false, "kinetic_energy": "O 73%, S 27%", "motion": "bends SO₄ groups"}, {"frequency_cm-1": 676, "symmetry": "Ag", "relative_intensity": null, "raman_active": true, "kinetic_energy": "O 77%, S 23%", "motion": "bends SO₄ groups"}, {"frequency_cm-1": 978, "symmetry": "Bu (⊥ b)", "relative_intensity": 32, "raman_active": false, "kinetic_energy": "O 82%, S 18%", "motion": "stretches S–O"}, {"frequency_cm-1": 979, "symmetry": "Au (∥ b)", "relative_intensity": 2, "raman_active": false, "kinetic_energy": "O 88%", "motion": "stretches S–O"}, {"frequency_cm-1": 989, "symmetry": "Bg", "relative_intensity": null, "raman_active": true, "kinetic_energy": "O 92%", "motion": "stretches S–O"}, {"frequency_cm-1": 1004, "symmetry": "Ag", "relative_intensity": null, "raman_active": true, "kinetic_energy": "O 89%", "motion": "stretches S–O"}, {"frequency_cm-1": 1030, "symmetry": "Ag", "relative_intensity": null, "raman_active": true, "kinetic_energy": "O 70%, S 30%", "motion": "stretches S–O antisymmetrically"}, {"frequency_cm-1": 1030, "symmetry": "Bu (⊥ b)", "relative_intensity": 35, "raman_active": false, "kinetic_energy": "O 74%, S 26%", "motion": "stretches S–O"}, {"frequency_cm-1": 1052, "symmetry": "Au (∥ b)", "relative_intensity": 0, "raman_active": false, "kinetic_energy": "O 68%, S 32%", "motion": "stretches S–O antisymmetrically"}, {"frequency_cm-1": 1064, "symmetry": "Bg", "relative_intensity": null, "raman_active": true, "kinetic_energy": "O 66%, S 33%", "motion": "stretches S–O antisymmetrically"}, {"frequency_cm-1": 1099, "symmetry": "Bu (⊥ b)", "relative_intensity": 4, "raman_active": false, "kinetic_energy": "O 58%, S 42%", "motion": "stretches S–O antisymmetrically"}, {"frequency_cm-1": 1100, "symmetry": "Ag", "relative_intensity": null, "raman_active": true, "kinetic_energy": "O 58%, S 42%", "motion": "stretches S–O antisymmetrically"}, {"frequency_cm-1": 1106, "symmetry": "Bg", "relative_intensity": null, "raman_active": true, "kinetic_energy": "O 57%, S 43%", "motion": "stretches S–O antisymmetrically"}, {"frequency_cm-1": 1112, "symmetry": "Au (∥ b)", "relative_intensity": 100, "raman_active": false, "kinetic_energy": "O 59%, S 41%", "motion": "stretches S–O antisymmetrically"}, {"frequency_cm-1": 1227, "symmetry": "Bu (⊥ b)", "relative_intensity": 66, "raman_active": false, "kinetic_energy": "O 57%, S 43%", "motion": "stretches S–O antisymmetrically"}, {"frequency_cm-1": 1251, "symmetry": "Bg", "relative_intensity": null, "raman_active": true, "kinetic_energy": "O 56%, S 44%", "motion": "stretches S–O antisymmetrically"}, {"frequency_cm-1": 1257, "symmetry": "Au (∥ b)", "relative_intensity": 0, "raman_active": false, "kinetic_energy": "O 55%, S 45%", "motion": "stretches S–O antisymmetrically"}, {"frequency_cm-1": 1287, "symmetry": "Ag", "relative_intensity": null, "raman_active": true, "kinetic_energy": "O 55%, S 45%", "motion": "stretches S–O antisymmetrically"}]}, "structure": {"cell": {"a": 8.791, "b": 5.081, "c": 7.591, "beta": 95.73}, "sites": [["Rb", "2e", 0, 0.1866, 0.25], ["Lu", "2f", 0.5, 0.1025, 0.25], ["S", "4g", 0.286, 0.3228, 0.8424], ["O", "4g", 0.1441, 0.3166, 0.9234], ["O", "4g", 0.2812, 0.1515, 0.6832], ["O", "4g", 0.3257, 0.4044, 0.2971], ["O", "4g", 0.4191, 0.2077, 0.9597]], "relaxed_in": "r²SCAN", "starting_structure": "a calculated one from the Materials Project"}, "ground_state": {"method": "r²SCAN", "program": "dft", "energy_above_hull_meV_per_atom": 0, "magnetic_order": "none"}, "notes_on_the_results": {"notes": ["The Born charges, as means over directions and each element's atoms, are 1.32 for Rb, 3.76 for Lu, 3.58 for S and −1.53 for O. A line's dipole needn't follow from the mean Born charges, since their principal values run from −3.14 to −0.87 for O."]}, "run_times": {"this_property": ["r²SCAN DFPT Γ-point phonons, permittivity and Born charges with their ground state (24 atoms, 32 k-points, further k-points of its own for the field's response): 54 s on 16 vCPUs (AMD EPYC)."]}}